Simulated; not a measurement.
{"formula": "CaTiO3", "space_group": "Pnma", "property": "point defect", "of": {"defect": "Al on Ti's site"}, "method": {"name": "r²SCAN supercell at one k-point, searched from several starting structures in PBEsol, relaxed in VASP, given its energies by single points in our DFT code, corrected for its size, and set against HSE06's band edges", "program": "VASP 6.6.1 for the supercells' structures, with our DFT code for their energies, our DFT code for the band edges and the permittivity, and pydefect 0.10.1 for the correction", "known_error": "Twenty-four acceptors' levels were 0.26 eV from measured ones on average, and mostly too deep; formation energies were 0.5 eV off for Schottky and Frenkel pairs, nearly all in halides, and a like calculation of neutral oxygen vacancies was 0.8 eV off. All those tests but the oxygen vacancies' had VASP's energies for the supercells, and not our DFT code's. The cells weren't relaxed again in our DFT code, which would usually change the energies only slightly."}, "notes": ["This Al has no valence electron left to give once the defect's charge is −1, so at +1 the further holes are on the host's atoms, some of which may have formed a new bond. Only the nearest neighbours are listed, so longer bonds may be left out. In such a compound of Ti, HSE06's gap may be too wide as well as too narrow, and the levels' depths err with it. The edges' error also passes into the formation energies of charged states, and of those with a shallow or localised carrier.", "The remaining notes are on the crystal's structure and ground state.", "The gap in r²SCAN is typically 20 to 30% too narrow, by our tests."], "caution": "Some of these results are doubtful; see the notes after them.", "values": {"host_band_gap_eV": 3.92, "stable_charges": [-1], "further_charges_may_be_stable": true, "transition_levels": [], "formation_energy_with_fermi_level_at_valence_band_top_eV": {"-1": 2.18}, "formation_energy_with_fermi_level_in_mid_gap_eV": 0.22, "growth_for_these_energies": {"favours_the_defect": "most", "chemical_potentials_from_elements_at_0_K_eV": {"Al": -6.71, "Ti": -8.47}, "in_equilibrium_with": ["O₂ gas at 1000 K and 1 bar", "solid Ca₃Al₂TiO₈ (structure by analogy)"]}}, "structure": {"cell": {"a": 5.451, "b": 7.624, "c": 5.362}, "sites": [["Ca", "4c", 0.042, 0.25, 0.4913], ["Ti", "4a", 0, 0, 0], ["O", "4c", 0.481, 0.25, 0.5768], ["O", "8d", 0.21, 0.5403, 0.7094]], "relaxed_in": "r²SCAN", "starting_structure": "a measured one from the Crystallography Open Database"}, "ground_state": {"method": "r²SCAN", "program": "our DFT code", "energy_above_hull_meV_per_atom": 0, "magnetic_order": "none"}, "notes_on_the_results": {"notes": ["By its imaginary polar vibration the perfect crystal would distort at 0 K, and these numbers are for the undistorted form.", "Charges from +3 to −1 were calculated, in a supercell of 80 atoms whose images lie 10.7 Å apart. There, at one mean-value k-point, away from Γ, VASP relaxed twelve defect structures with PBEsol, and then, with r²SCAN, the best at each charge that the defect held. A relaxation stops, often at its first step in the second functional, once it is predicted to gain under 4 meV more in the first or 8 meV in the second, and that gain is counted. One that runs out of steps may have up to 50 meV left. The size correction (after Kumagai and Oba) uses a static permittivity taken as over 200. In our DFT code's perturbation theory with r²SCAN a polar vibration is imaginary, at 34i cm⁻¹, so the crystal has no static permittivity of its own, and that vibration is taken as real and very soft.", "Aligned by the mean electrostatic potential, HSE06's valence-band top lies 0.67 eV below r²SCAN's, and its conduction-band bottom 0.44 eV above r²SCAN's, whose gap is 2.81 eV with the supercell's settings. Unless it is said below, a deep level stays put while those edges move, so its depth changes by that edge's shift.", "The formation energies and levels are from single points in our DFT code with r²SCAN, at the same k-point, on the structures that VASP relaxed: the perfect cell's and the defect's at charges of +3, +2, +1, 0 and −1, and also as the trapped hole distorts it. The elements' energies are our DFT code's too, as the chemical potentials are. The structures, the spins, the orbitals that decide which states count and the relaxation that follows a capture are VASP's. So are r²SCAN's own gap and band edges above.", "At a charge of −1, it has 6 O at 1.93 Å, where Ti had 6 O at 1.96 Å. At a charge of +1, it has 6 O at 1.80 to 1.97 Å, where Ti had 6 O at 1.96 Å, and one O atom has moved 0.9 Å off its site.", "The following capture's numbers are only for information, and aren't settled, since the energy of one of its two charges isn't. At a charge of 0 the defect can capture an electron from the conduction-band bottom, which frees 3.22 eV. The atoms then move, by 1.8 amu^½ Å in mass-weighted distance, and give 1.05 eV to phonons, so the emission peaks at 2.17 eV. Of that relaxation, 0.35 eV is the correction for the cell's size, mostly for the ions' polarisation beyond it. The motion and its forces are only those within the cell. By the forces that set off that motion, the phonons' mean energy is 62 meV, and so the Huang–Rhys factor is 17. That makes the band 0.60 eV wide at half its height in the cold, and 0.66 eV at 300 K. The two states' parabolas cross 1.1 eV up, which is the classical barrier to capture without light. Any error in HSE06's gap passes into these energies. This capture is at the level (0/−1), 0.70 eV above the valence-band top and 3.22 eV below the conduction-band bottom. That isn't among the levels above, since the state at a charge of 0 misses being stable by 0.09 eV where it comes nearest. In that state the hole traps itself. 62% of its orbital is on one O, with 17% in all on two more O nearby. The first O's bond to Ti, of 1.91 Å, lengthens by 0.27 Å, its bond to Al, of 1.92 Å, shortens by 0.03 Å, and its 3 bonds to Ca, of 2.35 to 2.99 Å, lengthen by between 0.01 and 0.07 Å.", "These further numbers aren't settled. A state at a charge of +2 isn't counted, since this method can't put a further, loosely held hole on the same footing as the trapped first one. If it is counted, then by r²SCAN's own states, at +3, +2, +1, 0 and −1, without the trapped one, (+2/+1) lies 0.76 eV above the valence-band top.", "At a charge of +1, but for the move of the valence-band top to HSE06's, holes are bound hardly more deeply than in the perfect crystal, if at all, and may lie on the host. So that charge isn't counted. Whether a charge more positive than −1 is stable isn't known, since that turns on an energy that this method can't give.", "These numbers aren't settled, and are only for information. With the Fermi level at the valence-band top, the formation energy came out at 0.59 eV at a charge of +1 and 1.48 eV at 0. Counted from the valence-band top, the runs put the level (+1/−1) at 0.79 eV.", "O₂ is taken as no richer than at 1000 K and 1 bar, and all else is at 0 K. With the Fermi level less than 1.75 eV below the conduction-band bottom its energy is below zero, so it would form until it had pushed the Fermi level back."]}, "run_times": {"this_property": ["Our DFT code, r²SCAN single point, 8 runs: from 8 s (20 atoms, 36 k-points) to 2.5 min (80 atoms, 1 k-point, spin-polarised, charged cell) on 4 vCPUs, summing to 8.2 min.", "Our DFT code, HSE06 single point with band energies (20 atoms, 54 k-points, bands at 3 k-points): 67 s on 16 vCPUs (AMD EPYC).", "Our DFT code, r²SCAN single point with band energies, 2 runs (20 atoms, 96 k-points): 12 s (bands at 14 k-points) and 17 s (bands at 4 k-points) on 4 vCPUs.", "Our DFT code, r²SCAN DFPT Γ-point phonons, permittivity and Born charges with their ground state (20 atoms, 72 k-points, further k-points of its own for the field's response): 75 s on 16 vCPUs (AMD EPYC).", "Our DFT code, r²SCAN DFPT Γ-point phonons with their ground state (20 atoms, 280 k-points): 2.1 min on 16 vCPUs (AMD EPYC).", "pydefect, finite-size charge corrections, 20 runs: 2 to 3 s each on 4 vCPUs, summing to 44 s.", "Its runs, timed or not, include those on the perfect crystal, and any on an element, but not those behind its hull of competing phases."]}}